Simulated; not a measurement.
{"formula": "CePtAl2", "space_group": "Cmcm", "property": "altermagnetism and spin splitting", "method": {"name": "r²SCAN", "program": "dft", "known_error": "Its classing of a given order agreed with a second analysis for all 137 antiferromagnets in our tests, so it is as sure as the calculated order and structure."}, "notes": ["The values leave out spin–orbit coupling.", "The remaining notes are on the crystal's structure and ground state.", "r²SCAN leaves the 4f electron of trivalent Ce at the Fermi level, which can make an insulator a metal. A partly filled 4f shell has several states in r²SCAN, and a calculation can end in one that is up to 0.1 eV per atom above the lowest.", "r²SCAN can give a metal moments that are too large, or that the real one lacks, and can choose the wrong order."], "caution": "The crystal's structure or ground state is in some doubt; see the notes after the results.", "structure": {"cell": {"a": 4.223, "b": 11.124, "c": 7.067}, "sites": [["Ce", "4c", 0, 0.0572, 0.25], ["Pt", "4c", 0, 0.7824, 0.25], ["Al", "8f", 0, 0.3348, 0.0577]], "relaxed_in": "r²SCAN", "starting_structure": "a calculated one from the Materials Project"}, "values": {"is_altermagnet": false, "largest_spin_moment_within_a_sphere_μB": 1.0}, "ground_state": {"method": "r²SCAN", "program": "dft", "energy_above_hull_meV_per_atom": 0, "magnetic_order": "antiferromagnetic", "kind_of_order_is_decided_in_this_method": false}, "notes_on_the_results": {"notes": ["In the calculated order, spins are parallel out to 3.76 Å, and opposed in all of the Ce–Ce pairs at 4.22 Å and in all at 5.65 Å. The real crystal's pattern can be another.", "It isn't an altermagnet, since a translation takes one spin's atoms to the other's, which makes the two spins' bands the same at every k-point. None of the orders that were searched is one.", "The remaining notes are on the crystal's structure and ground state.", "The magnetic order is undecided, since the lowest states are too close to rank with confidence."]}}